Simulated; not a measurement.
{"formula": "Sr6CdZr(BO3)6", "space_group": "R-3", "property": "infrared spectrum", "method": {"name": "r²SCAN, from the harmonic vibrations at Γ and the Born charges", "program": "dft", "known_error": "In our tests of r²SCAN on 200 measured infrared and Raman lines of 41 crystals, half of the frequencies were within 1.6% and nine in ten within 7%, soft ones worst, but no intensity was compared with a measurement."}, "notes": ["By symmetry, the optical modes are 15Ag + 15Eg, seen in Raman spectra alone; and 16Au + 16Eu, seen in infrared spectra alone.", "Only a few kinds of bond are examined in naming a mode's motion, so it may also stretch others.", "The lines are at their harmonic, transverse frequencies. Stability away from Γ wasn't calculated. Intensities are areas, averaged over directions and for a mole of the formula as it's written. A relative one has the largest as 100, and is null where symmetry forbids the line. Brackets give the direction of the field that is absorbed. Only the main shares of the kinetic energy are given.", "The remaining notes are on the crystal's structure and ground state.", "The gap in r²SCAN is typically 20 to 30% too narrow, by our tests."], "caution": "Some of these results are doubtful; see the notes after them.", "structure": {"cell": {"a": 12.232, "c": 9.343}, "sites": [["Sr", "18f", 0.0346, 0.4669, 0.3131], ["Cd", "3a", 0, 0, 0], ["Zr", "3b", 0, 0, 0.5], ["B", "18f", 0.0602, 0.1954, 0.2358], ["O", "18f", 0.0087, 0.265, 0.188], ["O", "18f", 0.0315, 0.8667, 0.1527], ["O", "18f", 0.0456, 0.1605, 0.381]], "relaxed_in": "r²SCAN", "starting_structure": "a calculated one from the Materials Cloud three-dimensional crystals database, as copied in the data set Massive Atomic Diversity"}, "values": {"infrared_active_lines": 32, "strongest_line_cm-1": 1158, "its_intensity_km_per_mol": 7517, "total_intensity_km_per_mol": 25718, "highest_polar_longitudinal_frequency_cm-1": 1373, "lines": [{"frequency_cm-1": 81, "symmetry": "Au (∥ c)", "relative_intensity": 0, "raman_active": false, "kinetic_energy": "Sr 76%"}, {"frequency_cm-1": 86, "symmetry": "Eu (⊥ c)", "relative_intensity": 3, "raman_active": false, "kinetic_energy": "Sr 79%"}, {"frequency_cm-1": 90, "symmetry": "Ag", "relative_intensity": null, "raman_active": true, "kinetic_energy": "Sr 91%"}, {"frequency_cm-1": 97, "symmetry": "Eg", "relative_intensity": null, "raman_active": true, "kinetic_energy": "Sr 94%"}, {"frequency_cm-1": 97, "symmetry": "Ag", "relative_intensity": null, "raman_active": true, "kinetic_energy": "Sr 70%, O 29%"}, {"frequency_cm-1": 101, "symmetry": "Eu (⊥ c)", "relative_intensity": 0, "raman_active": false, "kinetic_energy": "Cd 46%, Sr 39%"}, {"frequency_cm-1": 105, "symmetry": "Au (∥ c)", "relative_intensity": 1, "raman_active": false, "kinetic_energy": "Sr 39%, Cd 32%, O 24%"}, {"frequency_cm-1": 128, "symmetry": "Eg", "relative_intensity": null, "raman_active": true, "kinetic_energy": "Sr 84%"}, {"frequency_cm-1": 135, "symmetry": "Eu (⊥ c)", "relative_intensity": 7, "raman_active": false, "kinetic_energy": "Sr 39%, O 24%, Zr 18%"}, {"frequency_cm-1": 136, "symmetry": "Ag", "relative_intensity": null, "raman_active": true, "kinetic_energy": "O 69%, Sr 23%", "motion": "shifts BO₃ groups"}, {"frequency_cm-1": 140, "symmetry": "Au (∥ c)", "relative_intensity": 4, "raman_active": false, "kinetic_energy": "O 45%, Cd 27%"}, {"frequency_cm-1": 145, "symmetry": "Au (∥ c)", "relative_intensity": 0, "raman_active": false, "kinetic_energy": "Sr 69%"}, {"frequency_cm-1": 148, "symmetry": "Ag", "relative_intensity": null, "raman_active": true, "kinetic_energy": "Sr 87%"}, {"frequency_cm-1": 151, "symmetry": "Eg", "relative_intensity": null, "raman_active": true, "kinetic_energy": "O 47%, Sr 46%"}, {"frequency_cm-1": 158, "symmetry": "Eu (⊥ c)", "relative_intensity": 1, "raman_active": false, "kinetic_energy": "O 48%, Sr 36%"}, {"frequency_cm-1": 172, "symmetry": "Eu (⊥ c)", "relative_intensity": 13, "raman_active": false, "kinetic_energy": "O 71%"}, {"frequency_cm-1": 174, "symmetry": "Eg", "relative_intensity": null, "raman_active": true, "kinetic_energy": "Sr 48%, O 43%"}, {"frequency_cm-1": 178, "symmetry": "Ag", "relative_intensity": null, "raman_active": true, "kinetic_energy": "O 81%"}, {"frequency_cm-1": 196, "symmetry": "Eg", "relative_intensity": null, "raman_active": true, "kinetic_energy": "O 88%", "motion": "turns BO₃ groups"}, {"frequency_cm-1": 198, "symmetry": "Au (∥ c)", "relative_intensity": 3, "raman_active": false, "kinetic_energy": "O 75%, Sr 16%", "motion": "shifts BO₃ groups"}, {"frequency_cm-1": 207, "symmetry": "Eu (⊥ c)", "relative_intensity": 12, "raman_active": false, "kinetic_energy": "O 66%, Sr 23%"}, {"frequency_cm-1": 213, "symmetry": "Au (∥ c)", "relative_intensity": 3, "raman_active": false, "kinetic_energy": "O 42%, Zr 28%, Sr 18%"}, {"frequency_cm-1": 227, "symmetry": "Au (∥ c)", "relative_intensity": 4, "raman_active": false, "kinetic_energy": "O 68%, Sr 16%"}, {"frequency_cm-1": 232, "symmetry": "Eg", "relative_intensity": null, "raman_active": true, "kinetic_energy": "O 86%", "motion": "turns BO₃ groups"}, {"frequency_cm-1": 237, "symmetry": "Ag", "relative_intensity": null, "raman_active": true, "kinetic_energy": "O 84%"}, {"frequency_cm-1": 239, "symmetry": "Eu (⊥ c)", "relative_intensity": 4, "raman_active": false, "kinetic_energy": "O 74%", "motion": "turns BO₃ groups"}, {"frequency_cm-1": 253, "symmetry": "Au (∥ c)", "relative_intensity": 0, "raman_active": false, "kinetic_energy": "O 83%", "motion": "turns BO₃ groups"}, {"frequency_cm-1": 254, "symmetry": "Eg", "relative_intensity": null, "raman_active": true, "kinetic_energy": "O 87%", "motion": "turns BO₃ groups"}, {"frequency_cm-1": 259, "symmetry": "Eu (⊥ c)", "relative_intensity": 6, "raman_active": false, "kinetic_energy": "O 71%"}, {"frequency_cm-1": 260, "symmetry": "Ag", "relative_intensity": null, "raman_active": true, "kinetic_energy": "O 79%"}, {"frequency_cm-1": 282, "symmetry": "Eg", "relative_intensity": null, "raman_active": true, "kinetic_energy": "O 86%"}, {"frequency_cm-1": 302, "symmetry": "Eu (⊥ c)", "relative_intensity": 1, "raman_active": false, "kinetic_energy": "O 82%", "motion": "turns BO₃ groups"}, {"frequency_cm-1": 329, "symmetry": "Au (∥ c)", "relative_intensity": 0, "raman_active": false, "kinetic_energy": "O 86%", "motion": "turns BO₃ groups"}, {"frequency_cm-1": 331, "symmetry": "Eg", "relative_intensity": null, "raman_active": true, "kinetic_energy": "O 89%", "motion": "shifts BO₃ groups"}, {"frequency_cm-1": 349, "symmetry": "Au (∥ c)", "relative_intensity": 19, "raman_active": false, "kinetic_energy": "O 75%, Zr 19%"}, {"frequency_cm-1": 359, "symmetry": "Eu (⊥ c)", "relative_intensity": 15, "raman_active": false, "kinetic_energy": "O 69%, Zr 27%"}, {"frequency_cm-1": 367, "symmetry": "Ag", "relative_intensity": null, "raman_active": true, "kinetic_energy": "O 92%", "motion": "turns BO₃ groups"}, {"frequency_cm-1": 375, "symmetry": "Ag", "relative_intensity": null, "raman_active": true, "kinetic_energy": "O 88%"}, {"frequency_cm-1": 570, "symmetry": "Au (∥ c)", "relative_intensity": 0, "raman_active": false, "kinetic_energy": "O 91%", "motion": "bends BO₃ groups"}, {"frequency_cm-1": 571, "symmetry": "Eg", "relative_intensity": null, "raman_active": true, "kinetic_energy": "O 91%", "motion": "bends BO₃ groups"}, {"frequency_cm-1": 572, "symmetry": "Eu (⊥ c)", "relative_intensity": 3, "raman_active": false, "kinetic_energy": "O 91%", "motion": "bends BO₃ groups"}, {"frequency_cm-1": 575, "symmetry": "Ag", "relative_intensity": null, "raman_active": true, "kinetic_energy": "O 92%", "motion": "bends BO₃ groups"}, {"frequency_cm-1": 616, "symmetry": "Au (∥ c)", "relative_intensity": 0, "raman_active": false, "kinetic_energy": "O 88%", "motion": "bends BO₃ groups"}, {"frequency_cm-1": 624, "symmetry": "Eg", "relative_intensity": null, "raman_active": true, "kinetic_energy": "O 89%", "motion": "bends BO₃ groups"}, {"frequency_cm-1": 629, "symmetry": "Eu (⊥ c)", "relative_intensity": 3, "raman_active": false, "kinetic_energy": "O 89%", "motion": "bends BO₃ groups"}, {"frequency_cm-1": 636, "symmetry": "Ag", "relative_intensity": null, "raman_active": true, "kinetic_energy": "O 83%, B 17%", "motion": "bends BO₃ groups"}, {"frequency_cm-1": 732, "symmetry": "Eu (⊥ c)", "relative_intensity": 16, "raman_active": false, "kinetic_energy": "B 79%, O 21%", "motion": "bends BO₃ groups"}, {"frequency_cm-1": 739, "symmetry": "Au (∥ c)", "relative_intensity": 0, "raman_active": false, "kinetic_energy": "B 78%, O 22%", "motion": "bends BO₃ groups"}, {"frequency_cm-1": 750, "symmetry": "Eg", "relative_intensity": null, "raman_active": true, "kinetic_energy": "B 77%, O 23%", "motion": "bends BO₃ groups"}, {"frequency_cm-1": 754, "symmetry": "Ag", "relative_intensity": null, "raman_active": true, "kinetic_energy": "B 75%, O 25%", "motion": "bends BO₃ groups"}, {"frequency_cm-1": 926, "symmetry": "Au (∥ c)", "relative_intensity": 9, "raman_active": false, "kinetic_energy": "O 97%", "motion": "stretches B–O symmetrically"}, {"frequency_cm-1": 933, "symmetry": "Eu (⊥ c)", "relative_intensity": 2, "raman_active": false, "kinetic_energy": "O 98%", "motion": "stretches B–O symmetrically"}, {"frequency_cm-1": 937, "symmetry": "Eg", "relative_intensity": null, "raman_active": true, "kinetic_energy": "O 98%", "motion": "stretches B–O symmetrically"}, {"frequency_cm-1": 959, "symmetry": "Ag", "relative_intensity": null, "raman_active": true, "kinetic_energy": "O 100%", "motion": "stretches B–O symmetrically"}, {"frequency_cm-1": 1158, "symmetry": "Au (∥ c)", "relative_intensity": 100, "raman_active": false, "kinetic_energy": "B 76%, O 24%", "motion": "stretches B–O antisymmetrically"}, {"frequency_cm-1": 1163, "symmetry": "Eg", "relative_intensity": null, "raman_active": true, "kinetic_energy": "B 73%, O 27%", "motion": "stretches B–O antisymmetrically"}, {"frequency_cm-1": 1197, "symmetry": "Eu (⊥ c)", "relative_intensity": 18, "raman_active": false, "kinetic_energy": "B 73%, O 27%", "motion": "stretches B–O antisymmetrically"}, {"frequency_cm-1": 1277, "symmetry": "Ag", "relative_intensity": null, "raman_active": true, "kinetic_energy": "B 68%, O 32%", "motion": "stretches B–O antisymmetrically"}, {"frequency_cm-1": 1312, "symmetry": "Eu (⊥ c)", "relative_intensity": 92, "raman_active": false, "kinetic_energy": "B 74%, O 26%", "motion": "stretches B–O antisymmetrically"}, {"frequency_cm-1": 1324, "symmetry": "Eg", "relative_intensity": null, "raman_active": true, "kinetic_energy": "B 73%, O 27%", "motion": "stretches B–O antisymmetrically"}, {"frequency_cm-1": 1329, "symmetry": "Ag", "relative_intensity": null, "raman_active": true, "kinetic_energy": "B 74%, O 26%", "motion": "stretches B–O antisymmetrically"}, {"frequency_cm-1": 1340, "symmetry": "Au (∥ c)", "relative_intensity": 0, "raman_active": false, "kinetic_energy": "B 73%, O 27%", "motion": "stretches B–O antisymmetrically"}]}, "ground_state": {"method": "r²SCAN", "program": "dft", "energy_above_hull_meV_per_atom": 0, "magnetic_order": "none"}, "notes_on_the_results": {"notes": ["The second strongest line, at 1312 cm⁻¹, is 92% as strong as the strongest, so a small error could make them change places.", "The Born charges, as means over directions and each element's atoms, are 2.50 for Sr, 2.37 for Cd, 5.07 for Zr, 2.13 for B and −1.96 for O. A line's dipole needn't follow from the mean Born charges, since their principal values run from 0.64 to 3.08 for B and from −3.49 to −1.30 for O."]}, "run_times": {"this_property": ["r²SCAN DFPT Γ-point phonons, permittivity and Born charges with their ground state (32 atoms, 3×3×3 k-mesh, further k-points of its own for the field's response): 44 s on 16 vCPUs (AMD EPYC)."]}}